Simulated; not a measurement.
{"formula": "BaSrCrO4", "space_group": "P2_1/m", "property": "effective masses", "method": {"name": "r²SCAN+U without spin–orbit coupling or phonons, as the bare bands' conductivity masses, averaged over each edge's carriers at 300 K", "program": "The DFT code and BoltzTraP2 26.3.1"}, "notes": ["A carrier's mass is the harmonic mean over directions.", "The distance to the next band is the least at one k-point, among the states within 0.1 eV of the edge.", "The masses are averaged over magnetic domains.", "The moments are held in their order, which a real crystal may have lost at 300 K. Another order, even of nearly the same energy, can halve or double a heavy mass.", "Values are capped at 50 mₑ. A heavier mass is only rough, and the interpolation's noise can make it far too light.", "These masses can depend strongly on the U, and with the same U two codes differed by a quarter in one of our tests. Real carriers in such a crystal may hop as small polarons, which are left out.", "The remaining notes are on the crystal's structure and ground state.", "In our tests on oxides, the gap in r²SCAN with a U missed measured ones by 0.5 eV on average, and was about as often too wide as too narrow.", "r²SCAN+U can choose the wrong magnetic order, or give one to a crystal that really has none."], "caution": "Some of these results are doubtful; see the notes after them.", "values": {"electron_mass_mₑ": 2.0, "electron_masses_by_direction_mₑ": {"at 7° from [101]": 1.3, "at 19° from [10−1]": 1.9, "along b": 4.3}, "electron_density_of_states_mass_mₑ": 1.9, "effective_density_of_conduction_states_at_300_K_per_cm3": 6.4e+19, "distance_to_the_next_conduction_band_of_its_spin_eV": 0.13, "hole_mass_mₑ": 41, "hole_masses_by_direction_mₑ": {"along b": 31, "at 6° from a": 36, "at 6° from the normal to the ab plane": "over 50"}, "hole_density_of_states_mass_mₑ": 19, "effective_density_of_valence_states_at_300_K_per_cm3": 2.1e+21, "distance_to_the_next_valence_band_of_its_spin_eV": 0.0}, "structure": {"cell": {"a": 5.899, "b": 5.859, "c": 7.255, "beta": 108.8}, "sites": [["Ba", "2e", 0.2108, 0.25, 0.4308], ["Sr", "2e", 0.3039, 0.25, 0.9613], ["Cr", "2e", 0.7498, 0.25, 0.8123], ["O", "2e", 0.9173, 0.25, 0.0597], ["O", "2e", 0.9351, 0.25, 0.6623], ["O", "4f", 0.4571, 0.5191, 0.2384]], "relaxed_in": "r²SCAN+U (U = 1 eV on Cr)", "starting_structure": "a calculated one from the Alexandria database"}, "ground_state": {"method": "r²SCAN+U", "program": "dft", "energy_above_hull_meV_per_atom": 49, "magnetic_order": "antiferromagnetic", "kind_of_order_is_decided_in_this_method": false}, "notes_on_the_results": {"notes": ["Holes: 31.3 mₑ along b, 36.2 at 6° from a and 74 at 6° from the normal to the ab plane, with a harmonic mean of 41.0. Their density-of-states mass, with all bands and valleys, is 19.0 mₑ. At the edge's own wavevector, the next band of its spin lies 0.10 eV lower. Among the states within 0.1 eV of the edge, that vertical distance falls to zero.", "The gap of these bands, 2.06 eV, is well under HSE06's, 3.53, but HSE06 can overstate the gaps of such compounds, so either may be the nearer.", "The magnetic cell is twice as large as the crystal's primitive cell. That folds the bands, so the next band can be the same one, brought from another wavevector.", "The remaining notes are on the crystal's structure and ground state.", "The magnetic order is undecided, since the lowest states are too close to rank with confidence.", "The gap depends on the order: in r²SCAN+U and on the same k-points, another state, with a net moment of 2.0 μB per formula unit, has a gap that is 0.19 eV narrower."], "on_the_method": {"known_error": "We have no test on magnets or on bands as narrow as its holes', whose masses depend strongly on the functional and the U, and whose real carriers often hop as small polarons."}}, "run_times": {"this_property": ["r²SCAN+U single point with band energies, 5 runs (28 atoms, 80 k-points, spin-polarised): from 70 s (bands at 61 k-points) to 2.8 min (bands at 320 k-points) on 16 vCPUs (AMD EPYC), summing to 9.8 min.", "BoltzTraP2, band interpolation and Boltzmann transport (28 atoms, 14 bands, 487 irreducible k-points): 7 s on 4 vCPUs (Intel Xeon).", "Together these used 2.6 vCPU-hours."]}}